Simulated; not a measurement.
{"formula": "K2TlCuCl4", "space_group": "Cmcm", "property": "Bader charges", "method": {"name": "r²SCAN+rVV10, with Bader's analysis of the density", "program": "our DFT code", "known_error": "In our tests on over 100 crystals, our DFT code's and VASP's mean charges of an element differed by 0.01 e in the median, and by about 0.3 e at most, in perchlorates, where our DFT code's match a calculation with all the electrons."}, "notes": ["Sites are numbered by element in the order of the structure's list, and are given only where an element's atoms differ by 0.05 e or more.", "A Bader charge is not an oxidation state: in a salt it's usually smaller, and in an alloy it also counts how the atoms share the space.", "Our own script averages the atoms' charges, and gives any maximum of the density on a bond between two like atoms of a non-metal or metalloid to those atoms.", "The values leave out spin–orbit coupling.", "The remaining notes are on the crystal's structure and ground state.", "r²SCAN binds monovalent Cu in halides too weakly against divalent Cu and the metal, by 0.3 to 0.5 eV for each Cu atom in our tests against measurement. So it makes the real CuCl, CuBr and CuI unstable, and halides with less Cu too stable.", "r²SCAN+rVV10 puts Cu's and Ag's filled d levels too high, so such a compound's gap is typically 1 to 2 eV too narrow, and can close.", "With spin–orbit coupling a gap in r²SCAN+rVV10 is usually too narrow, so it needn't be nearer the real one than the gap without."], "structure": {"cell": {"a": 4.153, "b": 14.016, "c": 15.24}, "sites": [["K", "8f", 0, 0.3628, 0.0549], ["Tl", "4c", 0, 0.1014, 0.25], ["Cu", "4c", 0, 0.8269, 0.25], ["Cl", "4a", 0, 0, 0], ["Cl", "4c", 0, 0.4103, 0.25], ["Cl", "8f", 0, 0.2786, 0.6317]], "relaxed_in": "r²SCAN+rVV10", "starting_structure": "a calculated one from the Alexandria database"}, "values": {"mean_charges_e": {"K": 0.84, "Tl": 0.76, "Cu": 0.61, "Cl": -0.76}, "charges_of_unlike_sites_e": {"Cl1": -0.84, "Cl2": -0.72, "Cl3": -0.75}, "mean_basin_volumes_Å3": {"K": 20.1, "Tl": 33.1, "Cu": 15.2, "Cl": 33.2}}, "ground_state": {"method": "r²SCAN+rVV10", "program": "our DFT code", "energy_above_hull_meV_per_atom": 48, "magnetic_order": "none"}, "run_times": {"this_property": ["Our DFT code, r²SCAN+rVV10 single point with Bader charges (16 atoms, 96 k-points): 25 s on 16 vCPUs (Intel Xeon)."]}}